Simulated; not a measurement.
{"property": "adsorption energy", "adsorbate": "NH3", "adsorbate_name": "ammonia", "adsorbate_formula": "H3N", "surface": "Ir(111), with a quarter layer of O in fcc hollows (2×2)", "series": ["Adsorption of the hydrides of C, N, O and F on Ir(111), with a quarter layer of O in fcc hollows (2×2), changing the element", "Adsorption of the hydrides of group 15 on Ir(111), with a quarter layer of O in fcc hollows (2×2), changing the element", "Adsorption of ammonia and the methylamines on Ir(111), with a quarter layer of O in fcc hollows (2×2), changing the number of methyl groups", "Adsorption of ammonia and the primary amines, RNH2, on Ir(111), with a quarter layer of O in fcc hollows (2×2), changing the group R", "Adsorption of NHx on Ir(111), with a quarter layer of O in fcc hollows (2×2), changing the number of H", "Adsorption of NH3 on metals with adsorbed O, changing the metal, with its usual cover of O"], "definition": "The energy of the slab with one adsorbate, less those of the relaxed clean slab and the free adsorbate, so that a negative one means binding. It has no zero-point, thermal or spin–orbit term.", "method": "Plane-wave PAW DFT in our DFT code, with a dipole correction and Gaussian smearing of 0.2 eV, extrapolated to none. r²SCAN+rVV10 relaxed the slabs at a cutoff of 570 eV with a shifted 2×2 mesh, and their energies are single points with a shifted 3×3 mesh. rev-vdW-DF2, vdW-DF2 and RPBE each relaxed the lowest structure and its references again, with no search of its own (so a looser form may be lower in it) and with the slab scaled to its own lattice, at 510 eV (570 for vdW-DF2). VASP 6.6.1 repeated the main single points at 600 eV, from two starts of the spins and with a free moment. In at least one of VASP's single points the second start didn't finish, so the first was taken. The free adsorbate is in a box, at Γ with 0.01 eV of smearing. Our DFT code's cutoffs are the middle of a smooth edge, and its single points have its search for lower electronic states. The slab's runs have no spin.", "slab": "The slab was cut from the bulk crystal, with 4 atomic layers. The lowest 2 are held at the bulk's places. Its cell has 64 Ir and 4 O, and one adsorbate on one side, which is 0.98 per nm².", "search": "The learned potential PET-MAD with D3 and another learned potential proposed poses from 208 starts and 48 further moves. DFT took a few steps in 10 trials, and went on to relax 1. The search was for the whole molecule, and didn't look for its reactions, whose products may lie much lower. Starts were put in contact, so a barrier may lie between the gas and a structure here.", "known_errors": "This sort of face wasn't checked against measurements. On others r²SCAN+rVV10 mostly bound small adsorbates too strongly, with mean errors of 23% for atoms, radicals and CO on bare metals, 31% for other molecules there and 41% on bare conducting compounds. Against the RPA on its own structures, on Cu, Ru, Mo and TiN, r²SCAN+rVV10 bound molecules more strongly by 0.42 eV on average (44%, in 38 cases), and atoms and radicals by 0.45 eV (12%, in 17). rev-vdW-DF2 did so by 21% and 13%. In 70 random cases, two searches that were at least as thorough as this one differed by over 0.05 eV in five (by up to 1.2 eV, or about 50%), and in a sixth only one of them found a minimum with the molecule whole. So a lower structure is missed in a few per cent or more. In 25 cases, 1.3 to 2 times the area moved the energy by 0.02 eV on average (1%), and 0.19 at most. On ten metallic faces two more held layers moved CO's and O's energies by 0.06 eV on average (2%), and by 0.13 at most. ", "adsorption_energy_eV": {"r²SCAN+rVV10": -1.74, "rev-vdW-DF2": -1.57, "vdW-DF2": -1.16, "RPBE": -0.97, "r²SCAN+rVV10 in VASP": -1.74}, "agreement": "The 4 functionals agree on the sign. They span 0.77 eV, or 44% of r²SCAN+rVV10's value.", "log10_of_the_desorption_rate_per_s": {"about": "Only an estimate, which takes the binding energy for the barrier. Its prefactor of 1e15 per second is assumed, and could be off by two or three powers of ten. Each 0.1 eV of error in the energy is about another, and r²SCAN+rVV10 mostly binds too strongly, so the true rate is probably higher, and may lie outside the range. A reaction may come first.", "150 °C": {"r²SCAN+rVV10": -6, "range_over_the_functionals": [-6, 3]}, "300 °C": {"r²SCAN+rVV10": 0, "range_over_the_functionals": [0, 6]}}, "in_r²SCAN+rVV10": {"geometry": {"about": "A bond here is a distance within 0.4 Å of the sum of two covalent radii, or 0.3 Å with H.", "binding": "Its N is bonded to 1 Ir of the surface.", "bonds_to_the_surface": {"adsorbate N (which had bonds to 3 H) to surface Ir": {"ang": [2.13], "bond_index_ICOBI": [0.4]}}, "height_of_its_lowest_N_over_the_outermost_O_ang": 0.91, "its_most_changed_bonds_free_and_adsorbed_ang": {"N–H": [[1.013, 1.018], [1.013, 1.018], [1.013, 1.017]]}, "angles_free_and_adsorbed_deg": {"at its bonded N": [[106.4, 106.5, 106.5], [109.1, 109.1, 109.1]]}, "largest_move_in_the_slab_but_for_H_ang": {"Ir": 0.07}, "shortest_distance_to_its_periodic_images_ang": 9.19}, "parts_of_the_energy_eV": {"straining_the_slab": 0.09, "straining_the_adsorbate": 0.01, "joining_the_two_in_those_shapes": -1.84}, "rVV10's_term_within_the_whole_eV": -0.22, "bader_charges_e": {"net_on_the_adsorbate's_atoms": 0.25, "at_its_closest_bonds_before_and_after": {"adsorbate N (which had bonds to 3 H)": [-1.05, -1.05], "surface Ir": [-0.06, 0.13]}}, "dipole_of_the_free_adsorbate_debye": 1.5, "work_function_clean_and_covered_eV": [5.76, 4.81], "d_band_centre_of_the_clean_site_from_the_fermi_level_eV": {"Ir": -2.27}, "vibrations": {"about": "Harmonic and unscaled. The slab is fixed. Modes against the surface are rough, and those under 100 cm⁻¹ aren't listed.", "free_per_cm": [3594, 3594, 3467, 1668, 1667, 1039], "adsorbed_per_cm": [3517, 3516, 3398, 1633, 1632, 1252, 755, 754, 419, 197, 148, 148], "change_of_zero_point_energy_on_adsorption_eV": 0.15}, "structure": {"about": "In Å, from the slab's nearest atom, with z along the outward normal.", "cell_ang": [[10.844, 0.0, 0.0], [-5.422, 9.391, 0.0], [0.0, 0.0, 25.0]], "adsorbate": ["N -0.01 0.00 2.13", "H 0.82 0.48 2.48", "H 0.00 -0.95 2.48", "H -0.84 0.48 2.47"], "nearest_atoms_of_the_slab": ["Ir 0.00 0.00 0.00", "O -2.70 1.56 1.23", "O 2.69 1.56 1.23", "O 0.00 -3.11 1.23", "Ir -2.73 -0.07 -0.01", "Ir -1.31 2.40 -0.01", "Ir 1.30 2.40 -0.01", "Ir -1.42 -2.33 -0.01", "Ir 1.42 -2.33 -0.01", "Ir 2.73 -0.06 -0.01"]}}, "as_the_other_functionals_relaxed_it": {"rev-vdW-DF2": {"lattice_longer_by_percent": 0.6, "bond_from_its_N_to_Ir_ang": 2.14}, "vdW-DF2": {"lattice_longer_by_percent": 4.0, "bond_from_its_N_to_Ir_ang": 2.23}, "RPBE": {"lattice_longer_by_percent": 1.4, "bond_from_its_N_to_Ir_ang": 2.18}}, "orbital_levels_from_the_vacuum_eV": {"about": "An empty level within 1.2 eV of the vacuum is left out.", "r²SCAN+rVV10": {"free_adsorbate": {"highest_filled": -6.49}}}, "runs_below": "They are those on the slab with its adsorbate, and any that ran out of memory. The references' had like inputs, and are left out with their warnings. The first steps were stopped after six on purpose, which our DFT code can call a failure.", "run_times": ["relaxations with a learned potential, and not DFT (72 atoms): 21 s on one shared H100.", "search for poses with the learned potential PET-MAD-S 1.6.0 and D3 (72 atoms): 684 s on 16 vCPUs (AMD EPYC).", "r²SCAN+rVV10 first steps from several poses in our DFT code, 3 runs (72 atoms): 384 to 960 s each on 8 vCPUs (AMD EPYC).", "r²SCAN+rVV10 forces at displaced structures, for vibrations, in our DFT code (72 atoms): 1,909 s on 8 vCPUs (AMD EPYC).", "r²SCAN+rVV10 single point in our DFT code (72 atoms): 828 s on 8 vCPUs (AMD EPYC).", "rev-vdW-DF2 relaxation in our DFT code (72 atoms): 169 s on 8 vCPUs (Intel Xeon).", "rev-vdW-DF2 single point in our DFT code (72 atoms): 112 s on 8 vCPUs (AMD EPYC).", "vdW-DF2 relaxation in our DFT code (72 atoms): 336 s on 8 vCPUs (Intel Xeon).", "vdW-DF2 single point in our DFT code (72 atoms): 133 s on 8 vCPUs (AMD EPYC).", "RPBE relaxation in our DFT code (72 atoms): 135 s on 8 vCPUs (AMD EPYC).", "RPBE single point in our DFT code (72 atoms): 86 s on 8 vCPUs (AMD EPYC)."]}